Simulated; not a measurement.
{"formula": "LaNiAs2", "space_group": "Cmcm", "property": "orbital make-up of the electronic states", "method": {"name": "r²SCAN, with Löwdin's projections of the states", "program": "our DFT code", "known_error": "In our tests on 61 crystals, our DFT code and VASP agreed within 0.05 eV on a centre and 1 point on a share nine times in ten, but another choice of orbitals often changes a share by 10 to 60% of itself, and typically moves a centre by 0.1 eV, or by 0.3 for an early metal's d and 0.7 for a metal's p."}, "notes": ["Our DFT code projects the states on free atoms' orbitals, made orthogonal by Löwdin's method, and our own script averages over energy, so counts and shares are approximate.", "A shell's centre is the mean energy of the middle 80% of its filled states, over all its element's atoms, and its marks are the means around their 10% and 90% points. Its count includes its share of the bonds, so a formally empty shell has one too.", "Energies are from the Fermi level, and states are counted down to −12 eV, or −17 for La 5d, As 4s and As 4p. A shell may have gaps between its marks, so its centre is a mean and needn't be a level. Weight in a distant band can pull a mark far out, and the centre too.", "Densities of states are of both spins, and are converged to about 5%, except beside narrow peaks and in dips. Those at the Fermi level are averaged over about 0.1 eV, so beside a steep edge they take in its tail.", "The rest of the states lies in shells that aren't named, such as most elements' outer s, or in no orbital, as between the atoms. Most metals' empty p shells aren't projected on, so their neighbours' counts and shares take in part of that weight.", "The d shell of La is wide enough to take in part of the neighbours' states, so its weight in the filled states and at the Fermi level can be too high.", "The f shell of La is empty in the free atom, so its count is mixed in from other states, and its weight in the filled states and at the Fermi level depends much on the projection."], "caution": "The crystal's structure or ground state is in some doubt; see the notes after the results.", "values": {"filled_shells": {"La 5d": {"electrons_per_atom": 2.1, "centre_eV": null, "lower_mark_eV": null, "upper_mark_eV": -0.8}, "La 4f": {"electrons_per_atom": 0.2, "centre_eV": -1.86, "lower_mark_eV": -5.4, "upper_mark_eV": -0.2}, "Ni 3d": {"electrons_per_atom": 8.8, "centre_eV": -2.23, "lower_mark_eV": -3.9, "upper_mark_eV": -1.1}, "As 4s": {"electrons_per_atom": 1.6, "centre_eV": -11.44, "lower_mark_eV": -12.9, "upper_mark_eV": -6.2}, "As 4p": {"electrons_per_atom": 3.5, "centre_eV": -3.82, "lower_mark_eV": -6.3, "upper_mark_eV": -1.2}}, "states_at_the_fermi_level_per_eV_per_atom": 0.45, "mean_states_per_eV_per_atom_in_ranges_from_the_fermi_level": {"−1.5 to 0 eV": 0.53, "−0.3 to 0 eV": 0.43, "0 to 0.3 eV": 0.41, "0 to 1.5 eV": 0.53}, "shares_at_the_fermi_level_percent": {"Ni 3d": 36, "As 4p": 34, "La 5d": 14, "La 4f": 7, "As 4s": 5, "the rest": 4}, "states_at_the_fermi_level_per_eV_per_atom_of_its_element": {"La 5d": 0.26, "La 4f": 0.12, "Ni 3d": 0.65, "As 4s": 0.042, "As 4p": 0.3}}, "structure": {"cell": {"a": 4.311, "b": 15.936, "c": 4.596}, "sites": [["La", "4c", 0, 0.1078, 0.25], ["Ni", "4c", 0, 0.3122, 0.25], ["As", "4c", 0, 0.4607, 0.25], ["As", "4c", 0, 0.7488, 0.25]], "relaxed_in": "r²SCAN", "starting_structure": "a calculated one from the Alexandria database"}, "ground_state": {"method": "r²SCAN", "program": "our DFT code", "energy_above_hull_meV_per_atom": 56, "magnetic_order": "none"}, "notes_on_the_results": {"notes": ["Part of La 5d lies far down, among the s bands, which pull its lower mark down to −10.4 eV, and can pull its centre too, which comes out at −3.47 eV, so neither is given as a value.", "Within 1.5 eV of the Fermi level the density of states, per eV and atom and averaged over about 0.1 eV, is highest (0.95) at the lower end of that range. Within 1.5 eV of the Fermi level it is lowest (0.37) at +0.30 eV.", "The remaining notes are on the crystal's structure and ground state.", "Another structure of this formula, one from Alexandria in space group I-4m2, lies 13 meV per atom below the crystal."]}, "run_times": {"this_property": ["Our DFT code, r²SCAN single point with density of states (8 atoms, 648 k-points, 3,584-point k-mesh for the density of states): 61 s on 16 vCPUs (Intel Xeon)."]}}